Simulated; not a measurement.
{"material": "Cr(110) on LiNbO₃(11−20) (lithium niobate structure)", "family": "metal films on oxides and halides", "design": {"metal": "Cr(110)", "substrate": "LiNbO3(11-20)"}, "interface": "Cr(110) on LiNbO₃(11−20) (lithium niobate structure)", "metal_structure": "bcc", "model": "A clean film on a clean face, at 0 K. It is strained to a common cell with at least six of its atoms to a layer, and never to a smaller one or a multiple of that, even where the two lattices match, so it usually meets the face at many different sites. The work of adhesion is the work to part them, or twice the metal's surface energy if that is less. The contact angle follows from it by the Young–Dupré equation.", "method": "r²SCAN+rVV10 with PAW at 450 eV, in our DFT code. The learned potential PET-MAD searched for the face's reconstruction and the film's placing, and DFT relaxed the lowest that it found, with the ceramic's lower half held and the film's outer layers rigid. There is no dipole correction. Each material's crystal and surface energy, and an insulator's band edges, were calculated once beforehand, and aren't among this design's timed runs.", "check_against_measurements": {"summary": "The work of adhesion was compared with published wetting, mostly read at second hand (Harding 1970, Ogino 1973, Li 1992, Gladkikh 2015, and others). Nearly all is of liquid drops, whose works were divided by 0.78, the median ratio of the liquids' measured tensions to the calculated surface energies. On 46 pairs, changes were 0.73 J/m² off, against 0.84 for predicting none, but changes of substrate alone were no better than predicting none, and Fe, Co and Ni on silica came out about 1 J/m² too low. So the least change is supported only for a change of metal. A single contact angle, fitted to all pairs, does better, at 0.60. Pairs that reacted in the laboratory were left out, though some are allowed here, such as Ti on MgO. The angle was not scored, and the height and the barrier are unchecked. Three pairs that were found later, on Y₂O₃ and BaTiO₃, were missed by 0.4 to 0.6 J/m², and leave those figures nearly as they are. Only 16 of the listed crystals were compared, so the rest are unchecked, as are films of Sb, Bi and compounds.", "properties": {"work of adhesion": {"bar": "missed, with an error in a change of 0.73 J/m² where at most 0.45 was allowed, and 73% of signs right where 80% were needed", "least_change_taken_as_resolved": "0.8 J/m²"}}, "failed": {"a work of adhesion's change between two substrates": "an error in a change of 0.68 J/m², against a bar of 0.45 and 0.60 for predicting no change"}}, "warnings": ["A barrier below about 1 eV may be no barrier at all, since r²SCAN's Fermi level stops near its own conduction edge, which lies up to 0.8 eV below HSE06's.", "This method makes chromium far too magnetic, with 2.4 to 2.8 μB inside test films and a lattice constant of 2.945 Å in our DFT code, and 2.7 μB and 2.950 Å for the crystal in VASP, against a measured 0.62 μB and 2.884 Å (as quoted by Harris-Lee et al. 2021, arXiv:2103.02532). Held nonmagnetic, in cells of other strains, its surface energy was a quarter higher, and its work to part about 0.1 J/m² higher on three oxides and 1.0 higher on one nitride. So its values needn't be real chromium's.", "The pair was screened for reactions by a potential with no spin, which can miss this metal's.", "There is no Hubbard U, and no spin unless the metal is a magnet, so electrons that pass to the oxide's cations are poorly described."], "work_of_adhesion_J_per_m2": 1.99, "work_to_part_J_per_m2": 1.99, "work_to_part_before_sides_relax_J_per_m2": 4.89, "work_to_part_by_PET_MAD_J_per_m2": 2.15, "given_back_as_sides_relax_J_per_m2": {"film": 0.09, "ceramic": 2.81}, "contact_angle_degrees": 111, "metal_surface_energy_J_per_m2": 3.13, "ceramic_surface_energy_mean_of_both_faces_J_per_m2": 1.41, "first_layer_above_highest_ceramic_atom_angstrom": 1.29, "first_layer_to_nearest_ceramic_atom": {"Cr–O": {"least_angstrom": 1.88, "mean_angstrom": 2.04, "film_atoms": 20, "film_atoms_near_the_least": 18, "near_means_within_angstrom": 0.35}, "Cr–Li": {"least_angstrom": 2.59, "mean_angstrom": 3.25, "film_atoms": 20, "film_atoms_near_the_least": 6, "near_means_within_angstrom": 0.35}, "Cr–Nb": {"least_angstrom": 2.58, "mean_angstrom": 3.08, "film_atoms": 20, "film_atoms_near_the_least": 11, "near_means_within_angstrom": 0.35}}, "in_the_top_angstrom_of_a_cell_of_the_bare_face": "3 O, 2 Li and 2 Nb", "area_angstrom2": 122.6, "film_principal_strains": [0.0485, -0.0464], "angle_as_laid_between_film_shortest_in_plane_bond_and_face_shortest_repeat_degrees": 8.7, "k_mesh": [4, 2, 1], "electron_barrier_with_HSE06_edges_eV": 0.82, "ceramic_HSE06_gap_on_its_mesh_eV": 5.07, "barrier_range_over_the_middle_atoms_eV": 1.04, "barrier_definition": "The bulk's HSE06 conduction edge, lined up on the electrostatic potential at the slab's middle atoms, less the slab's r²SCAN+rVV10 Fermi level. The range is the span of those atoms' line-ups. That span is between single sites of a thin, relaxed slab, and isn't the mean's error. In 173 test designs the innermost atoms alone moved the mean by at most about 0.25 eV.", "bulk_HSE06_and_r2SCAN_edges_seconds_on_16_CPUs": 8, "crystals": ["LiNbO₃ is indexed in R3c, with a = 5.114 Å, c = 13.845 Å, as DFT relaxed it. It started from the Crystallography Open Database's entry 2101175, which PET-MAD relaxed first."], "structure_relaxed_by_PET_MAD": {"cell_angstrom": [[-7.495, 0.0, 0.0], [-1.545, -16.364, 0.0], [0.0, 0.0, 27.922]], "elements": ["O", "O", "O", "O", "O", "O", "O", "O", "O", "Li", "Li", "Li", "Li", "Li", "Li", "Nb", "Nb", "Nb", "Nb", "Nb", "Nb", "O", "O", "O", "O", "O", "O", "O", "O", "O", "O", "O", "O", "O", "O", "O", "O", "O", "O", "Li", "Li", "Li", "Li", "Li", "Li", "Nb", "Nb", "Nb", "Nb", "Nb", "Nb", "O", "O", "O", "O", "O", "O", "O", "O", "O", "O", "O", "O", "O", "O", "O", "O", "O", "O", "Li", "Li", "Li", "Li", "Li", "Li", "Nb", "Nb", "Nb", "Nb", "Nb", "Nb", "O", "O", "O", "O", "O", "O", "O", "O", "O", "O", "O", "O", "O", "O", "O", "O", "O", "O", "Li", "Li", "Li", "Li", "Li", "Li", "Nb", "Nb", "Nb", "Nb", "Nb", "Nb", "O", "O", "O", "O", "O", "O", "O", "O", "O", "Cr", "Cr", "Cr", "Cr", "Cr", "Cr", "Cr", "Cr", "Cr", "Cr", "Cr", "Cr", "Cr", "Cr", "Cr", "Cr", "Cr", "Cr", "Cr", "Cr", "Cr", "Cr", "Cr", "Cr", "Cr", "Cr", "Cr", "Cr", "Cr", "Cr", "Cr", "Cr", "Cr", "Cr", "Cr", "Cr", "Cr", "Cr", "Cr", "Cr", "Cr", "Cr", "Cr", "Cr", "Cr", "Cr", "Cr", "Cr", "Cr", "Cr", "Cr", "Cr", "Cr", "Cr", "Cr", "Cr", "Cr", "Cr", "Cr", "Cr", "Cr", "Cr", "Cr", "Cr", "Cr", "Cr", "Cr", "Cr", "Cr", "Cr", "Cr", "Cr", "Cr", "Cr", "Cr", "Cr", "Cr", "Cr", "Cr", "Cr"], "positions_angstrom": [[-5.663, -9.493, 5.5], [-5.148, -4.038, 5.5], [-6.178, -14.948, 5.5], [-2.151, -5.815, 5.59], [-1.636, -0.36, 5.59], [-2.666, -11.269, 5.59], [-7.847, -7.826, 5.725], [-7.332, -2.372, 5.725], [-8.362, -13.281, 5.725], [-8.387, -10.443, 6.167], [-7.872, -4.988, 6.167], [-8.902, -15.897, 6.167], [-4.532, -10.804, 6.216], [-4.017, -5.349, 6.216], [-5.048, -16.258, 6.216], [-2.118, -7.36, 6.498], [-1.603, -1.906, 6.498], [-2.633, -12.815, 6.498], [-6.047, -8.039, 6.416], [-5.532, -2.584, 6.416], [-6.562, -13.493, 6.416], [-4.104, -7.449, 6.51], [-3.589, -1.994, 6.51], [-4.62, -12.904, 6.51], [-6.34, -5.956, 7.259], [-5.825, -0.501, 7.259], [-6.856, -11.411, 7.259], [-1.911, -9.328, 7.388], [-1.396, -3.874, 7.388], [-2.426, -14.783, 7.388], [-1.617, -6.659, 8.132], [-1.102, -1.205, 8.132], [-2.132, -12.114, 8.132], [-6.449, -8.677, 8.112], [-5.934, -3.222, 8.112], [-6.964, -14.132, 8.112], [-4.396, -10.332, 8.302], [-3.88, -4.878, 8.302], [-4.911, -15.787, 8.302], [-4.627, -8.245, 9.195], [-4.112, -2.791, 9.195], [-5.142, -13.7, 9.195], [-8.176, -8.136, 9.07], [-7.661, -2.682, 9.07], [-8.691, -13.591, 9.07], [-6.409, -10.655, 8.887], [-5.894, -5.2, 8.887], [-6.924, -16.11, 8.887], [-2.608, -10.237, 8.903], [-2.092, -4.782, 8.903], [-3.123, -15.692, 8.903], [-8.118, -10.308, 9.646], [-7.602, -4.854, 9.646], [-8.633, -15.763, 9.646], [-2.762, -8.636, 9.888], [-2.247, -3.182, 9.888], [-3.277, -14.091, 9.888], [-5.348, -6.616, 9.973], [-4.833, -1.161, 9.973], [-5.863, -12.07, 9.973], [-5.649, -9.315, 10.57], [-5.111, -3.866, 10.592], [-6.143, -14.776, 10.569], [-2.467, -5.849, 10.642], [-1.948, -0.43, 10.692], [-3.05, -11.345, 10.66], [-7.865, -7.563, 10.901], [-7.349, -2.15, 10.952], [-8.404, -13.077, 10.909], [-8.381, -10.671, 11.588], [-8.021, -5.277, 11.542], [-8.966, -16.248, 11.517], [-4.838, -10.82, 11.519], [-4.19, -5.381, 11.444], [-3.754, 0.057, 11.474], [-2.354, -7.576, 11.53], [-1.847, -2.167, 11.549], [-2.871, -12.985, 11.55], [-6.115, -7.803, 11.554], [-5.586, -2.349, 11.587], [-6.639, -13.236, 11.528], [-4.145, -7.463, 12.142], [-3.615, -2.072, 12.2], [-4.622, -13.084, 12.173], [-6.463, -5.976, 12.686], [-5.825, -0.539, 12.601], [-6.697, -11.459, 12.505], [-1.896, -9.185, 12.55], [-1.357, -3.748, 12.672], [-2.282, -14.666, 12.83], [-1.653, -6.548, 13.148], [-1.166, -1.163, 13.211], [-2.165, -12.021, 13.148], [-6.45, -8.632, 13.221], [-5.87, -3.239, 13.29], [-7.017, -14.11, 13.241], [-4.349, -10.175, 13.357], [-3.86, -4.957, 13.441], [-4.931, -15.695, 13.437], [-4.35, -8.195, 13.864], [-4.06, -2.547, 13.989], [-5.181, -13.389, 13.923], [-8.231, -8.135, 13.821], [-7.599, -2.613, 13.9], [-8.75, -13.46, 13.969], [-6.192, -10.441, 14.162], [-5.616, -5.102, 14.114], [-6.85, -15.836, 14.167], [-2.556, -10.384, 14.111], [-1.999, -4.986, 14.17], [-3.172, -15.888, 13.993], [-8.107, -10.186, 14.56], [-7.69, -4.21, 15.124], [-8.62, -16.474, 15.145], [-2.512, -8.364, 15.175], [-2.722, -3.251, 15.236], [-3.853, -13.36, 15.29], [-5.03, -7.114, 15.187], [-4.52, -1.062, 15.22], [-6.344, -12.319, 15.223], [-10.709, -9.613, 16.512], [-5.634, -11.002, 16.541], [-7.848, -12.751, 16.508], [-5.358, -16.017, 16.522], [-10.453, -14.442, 16.539], [-7.664, -17.619, 16.502], [-5.002, -20.948, 16.53], [-10.198, -19.39, 16.507], [-7.427, -22.537, 16.588], [-8.526, -7.836, 16.513], [-3.402, -7.0, 16.357], [-5.644, -8.669, 16.509], [-8.146, -10.29, 16.488], [-5.456, -13.603, 16.452], [-10.67, -11.938, 16.493], [-7.966, -15.121, 16.502], [-5.139, -18.476, 16.561], [-10.147, -16.688, 16.462], [-7.716, -20.284, 16.493], [-9.915, -21.865, 16.514], [-4.551, -7.867, 18.395], [-6.958, -9.471, 18.386], [-9.359, -11.124, 18.395], [-6.668, -14.405, 18.421], [-4.273, -12.748, 18.414], [-9.079, -16.038, 18.452], [-6.365, -19.304, 18.394], [-11.484, -17.669, 18.393], [-8.78, -20.931, 18.462], [-11.21, -22.571, 18.423], [-9.501, -8.647, 18.416], [-4.412, -10.302, 18.461], [-6.842, -11.963, 18.436], [-4.121, -15.234, 18.41], [-9.229, -13.571, 18.405], [-6.564, -16.829, 18.38], [-11.295, -20.149, 18.388], [-8.931, -18.483, 18.388], [-6.234, -21.742, 18.429], [-7.106, -7.042, 18.424], [-10.709, -9.489, 20.34], [-5.617, -11.125, 20.34], [-8.02, -12.762, 20.34], [-5.331, -16.035, 20.34], [-10.423, -14.398, 20.34], [-7.734, -17.671, 20.34], [-5.045, -20.944, 20.34], [-10.137, -19.307, 20.34], [-7.448, -22.58, 20.34], [-8.306, -7.853, 20.34], [-3.357, -7.034, 20.34], [-5.76, -8.671, 20.34], [-8.163, -10.307, 20.34], [-5.474, -13.58, 20.34], [-10.566, -11.944, 20.34], [-7.877, -15.216, 20.34], [-5.188, -18.489, 20.34], [-10.28, -16.853, 20.34], [-7.591, -20.125, 20.34], [-9.994, -21.762, 20.34], [-4.558, -7.853, 22.422], [-6.961, -9.489, 22.422], [-9.364, -11.125, 22.422], [-6.675, -14.398, 22.422], [-4.272, -12.762, 22.422], [-9.078, -16.035, 22.422], [-6.389, -19.307, 22.422], [-11.481, -17.671, 22.422], [-8.792, -20.944, 22.422], [-11.195, -22.58, 22.422], [-9.507, -8.671, 22.422], [-4.415, -10.307, 22.422], [-6.818, -11.944, 22.422], [-4.129, -15.216, 22.422], [-9.221, -13.58, 22.422], [-6.532, -16.853, 22.422], [-11.338, -20.125, 22.422], [-8.935, -18.489, 22.422], [-6.246, -21.762, 22.422], [-7.104, -7.034, 22.422]]}, "structure_relaxed_by_DFT": {"cell_angstrom": [[-7.495, 0.0, 0.0], [-1.545, -16.364, 0.0], [0.0, 0.0, 27.922]], "elements": ["O", "O", "O", "O", "O", "O", "O", "O", "O", "Li", "Li", "Li", "Li", "Li", "Li", "Nb", "Nb", "Nb", "Nb", "Nb", "Nb", "O", "O", "O", "O", "O", "O", "O", "O", "O", "O", "O", "O", "O", "O", "O", "O", "O", "O", "Li", "Li", "Li", "Li", "Li", "Li", "Nb", "Nb", "Nb", "Nb", "Nb", "Nb", "O", "O", "O", "O", "O", "O", "O", "O", "O", "O", "O", "O", "O", "O", "O", "O", "O", "O", "Li", "Li", "Li", "Li", "Li", "Li", "Nb", "Nb", "Nb", "Nb", "Nb", "Nb", "O", "O", "O", "O", "O", "O", "O", "O", "O", "O", "O", "O", "O", "O", "O", "O", "O", "O", "Li", "Li", "Li", "Li", "Li", "Li", "Nb", "Nb", "Nb", "Nb", "Nb", "Nb", "O", "O", "O", "O", "O", "O", "O", "O", "O", "Cr", "Cr", "Cr", "Cr", "Cr", "Cr", "Cr", "Cr", "Cr", "Cr", "Cr", "Cr", "Cr", "Cr", "Cr", "Cr", "Cr", "Cr", "Cr", "Cr", "Cr", "Cr", "Cr", "Cr", "Cr", "Cr", "Cr", "Cr", "Cr", "Cr", "Cr", "Cr", "Cr", "Cr", "Cr", "Cr", "Cr", "Cr", "Cr", "Cr", "Cr", "Cr", "Cr", "Cr", "Cr", "Cr", "Cr", "Cr", "Cr", "Cr", "Cr", "Cr", "Cr", "Cr", "Cr", "Cr", "Cr", "Cr", "Cr", "Cr", "Cr", "Cr", "Cr", "Cr", "Cr", "Cr", "Cr", "Cr", "Cr", "Cr", "Cr", "Cr", "Cr", "Cr", "Cr", "Cr", "Cr", "Cr", "Cr", "Cr"], "positions_angstrom": [[-5.663, -9.493, 5.5], [-5.148, -4.038, 5.5], [-6.178, -14.948, 5.5], [-2.151, -5.815, 5.59], [-1.636, -0.36, 5.59], [-2.666, -11.269, 5.59], [-7.847, -7.826, 5.725], [-7.332, -2.372, 5.725], [-8.362, -13.281, 5.725], [-8.387, -10.443, 6.167], [-7.872, -4.988, 6.167], [-8.902, -15.897, 6.167], [-4.532, -10.804, 6.216], [-4.017, -5.349, 6.216], [-5.048, -16.258, 6.216], [-2.118, -7.36, 6.498], [-1.603, -1.906, 6.498], [-2.633, -12.815, 6.498], [-6.047, -8.039, 6.416], [-5.532, -2.584, 6.416], [-6.562, -13.493, 6.416], [-4.104, -7.449, 6.51], [-3.589, -1.994, 6.51], [-4.62, -12.904, 6.51], [-6.34, -5.956, 7.259], [-5.825, -0.501, 7.259], [-6.856, -11.411, 7.259], [-1.911, -9.328, 7.388], [-1.396, -3.874, 7.388], [-2.426, -14.783, 7.388], [-1.617, -6.659, 8.132], [-1.102, -1.205, 8.132], [-2.132, -12.114, 8.132], [-6.449, -8.677, 8.112], [-5.934, -3.222, 8.112], [-6.964, -14.132, 8.112], [-4.396, -10.332, 8.302], [-3.88, -4.878, 8.302], [-4.911, -15.787, 8.302], [-4.627, -8.245, 9.195], [-4.112, -2.791, 9.195], [-5.142, -13.7, 9.195], [-8.176, -8.136, 9.07], [-7.661, -2.682, 9.07], [-8.691, -13.591, 9.07], [-6.409, -10.655, 8.887], [-5.894, -5.2, 8.887], [-6.924, -16.11, 8.887], [-2.608, -10.237, 8.903], [-2.092, -4.782, 8.903], [-3.123, -15.692, 8.903], [-8.118, -10.308, 9.646], [-7.602, -4.854, 9.646], [-8.633, -15.763, 9.646], [-2.762, -8.636, 9.888], [-2.247, -3.182, 9.888], [-3.277, -14.091, 9.888], [-5.348, -6.616, 9.973], [-4.833, -1.161, 9.973], [-5.863, -12.07, 9.973], [-5.659, -9.308, 10.555], [-5.113, -3.88, 10.552], [-6.139, -14.794, 10.542], [-2.46, -5.834, 10.621], [-1.931, -0.42, 10.676], [-3.056, -11.327, 10.617], [-7.876, -7.565, 10.879], [-7.356, -2.173, 10.929], [-8.397, -13.096, 10.893], [-8.368, -10.657, 11.629], [-8.016, -5.296, 11.537], [-8.996, -16.236, 11.498], [-4.849, -10.8, 11.519], [-4.186, -5.377, 11.452], [-3.731, 0.072, 11.467], [-2.353, -7.597, 11.537], [-1.826, -2.159, 11.557], [-2.84, -12.946, 11.57], [-6.136, -7.787, 11.582], [-5.588, -2.384, 11.593], [-6.632, -13.25, 11.544], [-4.139, -7.463, 12.142], [-3.619, -2.076, 12.177], [-4.61, -13.089, 12.163], [-6.458, -5.973, 12.636], [-5.88, -0.546, 12.524], [-6.713, -11.507, 12.5], [-1.903, -9.171, 12.535], [-1.333, -3.728, 12.657], [-2.256, -14.663, 12.814], [-1.612, -6.537, 13.13], [-1.188, -1.13, 13.214], [-2.138, -11.987, 13.097], [-6.456, -8.669, 13.199], [-5.86, -3.27, 13.253], [-6.986, -14.178, 13.217], [-4.358, -10.207, 13.407], [-3.836, -4.969, 13.498], [-4.883, -15.71, 13.543], [-4.368, -8.177, 13.875], [-4.016, -2.612, 13.974], [-5.129, -13.479, 13.931], [-8.243, -8.157, 13.857], [-7.591, -2.644, 13.855], [-8.666, -13.401, 13.943], [-6.173, -10.499, 14.18], [-5.585, -5.177, 14.155], [-6.842, -15.945, 14.089], [-2.55, -10.361, 14.162], [-1.933, -4.982, 14.137], [-3.083, -15.826, 14.04], [-8.091, -10.158, 14.559], [-7.695, -4.188, 15.147], [-8.639, -16.6, 15.154], [-2.605, -8.41, 15.15], [-2.714, -3.271, 15.261], [-3.792, -13.56, 15.263], [-5.075, -7.031, 15.173], [-4.531, -1.121, 15.2], [-6.263, -12.381, 15.218], [-10.658, -9.577, 16.618], [-5.65, -11.129, 16.631], [-7.896, -12.756, 16.535], [-5.309, -16.094, 16.583], [-10.392, -14.486, 16.631], [-7.641, -17.724, 16.502], [-5.024, -20.962, 16.589], [-10.212, -19.38, 16.528], [-7.446, -22.596, 16.698], [-8.415, -7.898, 16.594], [-3.428, -7.046, 16.393], [-5.721, -8.678, 16.545], [-8.126, -10.341, 16.499], [-5.374, -13.625, 16.508], [-10.605, -12.027, 16.507], [-7.974, -15.196, 16.499], [-5.161, -18.527, 16.6], [-10.156, -16.846, 16.588], [-7.677, -20.252, 16.532], [-9.872, -21.875, 16.556], [-4.543, -7.895, 18.649], [-6.941, -9.521, 18.642], [-9.363, -11.18, 18.634], [-6.654, -14.44, 18.624], [-4.262, -12.806, 18.653], [-9.049, -16.083, 18.664], [-6.387, -19.346, 18.626], [-11.452, -17.718, 18.634], [-8.788, -20.98, 18.671], [-11.207, -22.621, 18.633], [-9.508, -8.719, 18.664], [-4.402, -10.349, 18.659], [-6.811, -11.98, 18.67], [-4.116, -15.264, 18.644], [-9.197, -13.616, 18.638], [-6.521, -16.896, 18.638], [-11.324, -20.167, 18.651], [-8.917, -18.535, 18.626], [-6.229, -21.8, 18.648], [-7.114, -7.086, 18.666], [-10.697, -9.53, 20.73], [-5.605, -11.167, 20.73], [-8.008, -12.803, 20.73], [-5.319, -16.076, 20.73], [-10.411, -14.44, 20.73], [-7.722, -17.712, 20.73], [-5.033, -20.985, 20.73], [-10.125, -19.349, 20.73], [-7.436, -22.622, 20.73], [-8.294, -7.894, 20.73], [-3.345, -7.076, 20.73], [-5.748, -8.712, 20.73], [-8.151, -10.349, 20.73], [-5.462, -13.621, 20.73], [-10.554, -11.985, 20.73], [-7.865, -15.258, 20.73], [-5.176, -18.53, 20.73], [-10.268, -16.894, 20.73], [-7.579, -20.167, 20.73], [-9.982, -21.803, 20.73], [-4.546, -7.894, 22.812], [-6.949, -9.53, 22.812], [-9.352, -11.167, 22.812], [-6.664, -14.44, 22.812], [-4.26, -12.803, 22.812], [-9.066, -16.076, 22.812], [-6.378, -19.349, 22.812], [-11.47, -17.712, 22.812], [-8.781, -20.985, 22.812], [-11.184, -22.622, 22.812], [-9.495, -8.712, 22.812], [-4.403, -10.349, 22.812], [-6.806, -11.985, 22.812], [-4.117, -15.258, 22.812], [-9.209, -13.621, 22.812], [-6.52, -16.894, 22.812], [-11.327, -20.167, 22.812], [-8.924, -18.53, 22.812], [-6.235, -21.803, 22.812], [-7.092, -7.076, 22.812]]}, "notes_on_the_results": {"warnings": ["The ceramic's top, from which the height is taken, is at its highest O, and 0.21 Å above the bare face's. Of the atoms in its outer 1 Å, 8 of 9 O have risen by 0.12 to 0.35 Å, 2 of 5 Nb have risen by 0.11 to 0.13 Å, 1 of 9 O has sunk by 0.24 Å and 6 of 6 Li have sunk by 0.37 to 0.52 Å. The rest have kept their heights within 0.1 Å."]}, "run_times": ["search of a film's placings with PET-MAD (200 atoms): 201 s on 16 vCPUs (Intel Xeon).", "r²SCAN+rVV10 relaxation of a slab in our DFT code (200 atoms): 2,257 s on 60 vCPUs (AMD EPYC).", "r²SCAN+rVV10 relaxation of a slab in our DFT code, 6 runs (80 to 120 atoms): 70 to 1,701 s each on 16 vCPUs (AMD EPYC, Intel Xeon).", "r²SCAN+rVV10 levels of a slab in our DFT code (200 atoms): 281 s on 60 vCPUs (AMD EPYC)."]}